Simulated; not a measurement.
{"case": "Y in place of Ti at the interface of C49-TiSi₂(021) on Si(110)", "method": "The results below are calculated by density functional theory, and not measured. Each follows the name of its functional. The learned potential PET-MAD relaxed 220 starting structures. From its lowest and undistorted sites, r²SCAN in our DFT code (PAW, 500 eV, Gaussian smearing of 0.1 eV) relaxed 9 to 0.02 eV/Å on a shifted 3×3 k-mesh, and gave the listed sites' values on 5×5. The slab has a dipole correction. Its two ends are held, at the distance that PET-MAD's relaxation or else the clean cell gave, unless r²SCAN's stress across it was over 0.3 GPa and so reset that. HSE06, also in our DFT code, ran on the whole cell at r²SCAN's structures. Its value is its difference from r²SCAN on 3×3, added to r²SCAN's. Taking that on 2×2 instead moves the energies and shifts that are given by up to 0.01 eV. For 2 of HSE06's sites our DFT code warned that a state with a gap or unpaired electrons might lie lower, which wasn't pursued. Band edges are the bulk crystal's in the same functional, placed in the cell by the potential at its atoms. For the lower density, only each region's lowest site, and any undistorted rival of a distorted one, were relaxed again by r²SCAN in a wider cell, with spin where they had it and values on 2×3. The meshes leave a change of under about 0.03 eV between the densities unresolved. A site has spin only where a moment is given. Nothing has spin–orbit coupling.", "check_against_measurements": "This method failed its check against measurements: r²SCAN missed 14 segregation and partition energies at silicides and germanides by 0.46 eV (root mean square), against 0.28 eV for guessing zero, though nearly all of those rest on one study each and about half weren't at equilibrium. Its shifts at the lowest site missed 22 measured changes in the effective barrier, mostly at unknown densities of dopant, by 0.26 eV, against 0.29 eV for guessing no change, and had the right sign for only 11 of the 15 that were 0.1 eV or more. No measurement tested the segregation energy from the semiconductor's interior, which site is lowest, the barriers themselves, or any value in HSE06 or at the lower density.", "numerical_checks": "In 24 cases at contacts, r²SCAN single points in VASP came within 0.08 eV of our DFT code's for one segregation energy each and any shift, and a finer k-mesh moved those by up to 0.04 eV. A longer search found no lower site for that energy but for a form of Se in Si that only a dense sheet can take. A slab thinner by a fifth moved four dopants' energies at one contact by up to 0.07 eV from the semiconductor's interior and 0.13 eV from the metal's.", "limits": "This is one ordered interface at 0 K, with one dopant atom in each cell. It has no steps, dislocations, vacancies, clusters or second phases, which can dominate a real sample, and nothing tests whether so much of the dopant would dissolve.", "interface": "Calculated figures here are r²SCAN's, unless another method is named. C49-TiSi₂ (space group Cmcm, with a = 3.53, b = 13.52 and c = 3.57 Å before straining) is laid with its (021) face on Si(110), and its [−1 0 0] direction along the semiconductor's [0 0 1]. The semiconductor has r²SCAN's own lattice, and the contact is strained to fit it, by +2.9% along that direction and +0.8% across it. That leaves it under a mean tension of 3.5 GPa, which a relaxed film lacks. That stress lowers a dopant's energy inside the contact by about 0.11 eV for each 5 Å³ that it adds, and does the opposite for one that shrinks the crystal. This orientation was picked because it fits a small cell, and needn't be the one in which a real film grows. The Si ends in a plane of 8 Si. The next plane has 1 Si, and the one over it 3 Si. The bonds from the semiconductor to the contact, up to 1.2 times the sum of the covalent radii, are 12 Si–Ti of 2.58 to 3.14 Å and 5 Si–Si of 2.30 to 2.45 Å. The slab has 29 Å of the semiconductor under 16 Å of the contact. The contact's far face is held on the strained crystal's sites, and is bare. Hydrogen closes every bond of the semiconductor's far face. The learned potential PET-MAD searched over where each crystal ends and how the two lie, with single atoms of Ti and Si added or removed, and r²SCAN relaxed 10 of its lowest structures. The lowest of those was taken. Short anneals with that potential then found no lower arrangement of the same atoms. The search may have missed a lower structure, and kept only abrupt ones, so any mixing or further reaction of the two crystals is left out. The structure wasn't compared with a measured one.", "definitions": "The segregation energy is that of the cell with Y on the lowest site found at the interface, less that with it on the lowest found in one side's interior, both in place of Ti. It is negative where the dopant prefers the interface, which reaches from about 3.8 Å under the boundary to 3.2 Å over it. The boundary is the height at which Si, below, meets C49-TiSi₂. The energies in sites count from that lowest site at the interface. Every cell is neutral and has one dopant, so in an interior too the dopants form a sheet. Its carriers can pass to the other side, 1 to 2 nm away, so that reference isn't a bulk crystal's at a set Fermi level. The shift is the doped cell's barrier for electrons less the clean cell's, from the electrostatic potential at the deep atoms of each side, so that it includes any band bending in the first 1 to 2 nm. The barrier for holes changes by as much the other way. A barrier lies between the Fermi level and a band edge of bulk Si, and is negative where the Fermi level is in that band. Y was also tried in place of Si or as an interstitial, with DFT only where the potential put that near the lowest. Sites that replace different atoms are compared at the chemical potentials that the crystals Si and TiSi₂ set.", "warnings": ["In r²SCAN the fit leaves C49-TiSi₂ under a mean tension of 3.5 GPa, which can move a misfitting dopant's energy there by tenths of an eV from a relaxed film's."], "dopant_density_in_1e14_per_cm2": 1.19, "segregation_energy_eV": {"from the interior of C49-TiSi₂": {"r2SCAN": -1.8, "HSE06": -1.81}}, "electron_barrier_shift_eV": {"r2SCAN": -0.01, "HSE06": -0.03}, "lowest_site_at_the_interface": {"relaxed_in": "r2SCAN", "place": "the third atomic layer of C49-TiSi₂", "sort": "in place of Ti", "height_over_the_boundary_A": 1.1, "neighbours": "10 Si at 2.79 to 3.15 Å and 4 Ti at 3.23 to 3.81 Å", "replaces_atom": 141}, "barriers_eV": {"r2SCAN": {"clean": {"for electrons": 0.41, "for holes": 0.37}, "doped": {"for electrons": 0.4, "for holes": 0.38}}, "HSE06": {"clean": {"for electrons": 0.56, "for holes": 0.59}, "doped": {"for electrons": 0.53, "for holes": 0.62}}}, "at_a_lower_density_in_r2SCAN": {"dopant_density_in_1e14_per_cm2": 0.6, "segregation_energy_eV": {"from the interior of C49-TiSi₂": -1.79}, "electron_barrier_shift_eV": -0.01, "neighbours_at_the_interface": "10 Si at 2.79 to 3.14 Å and 4 Ti at 3.25 to 3.80 Å"}, "over_all_sorts_of_site_in_r2SCAN": {"lowest_sort": {"at the interface": "in place of Ti", "inside Si": "in place of Si", "inside C49-TiSi₂": "in place of Ti"}, "segregation_energy_eV": {"from the interior of Si": -4.81, "from the interior of C49-TiSi₂": -1.8}, "electron_barrier_shift_eV": -0.01}, "sites": [{"relaxed_in": "r2SCAN", "place": "the interior of Si", "sort": "in place of Si", "height_over_the_boundary_A": -16.4, "neighbours": "6 Si at 2.71 to 3.39 Å", "replaces_atom": 59, "moved_off_that_site_A": 0.7, "largest_move_of_another_atom_A": 1.0, "moment_muB": {"r2SCAN": 1.0}, "counts_as_the_interface": false, "energy_eV": {"r2SCAN": 4.81}}, {"relaxed_in": "r2SCAN", "place": "the third atomic layer of C49-TiSi₂", "sort": "in place of Ti", "height_over_the_boundary_A": 1.1, "neighbours": "10 Si at 2.79 to 3.15 Å and 4 Ti at 3.23 to 3.81 Å", "replaces_atom": 141, "counts_as_the_interface": true, "energy_eV": {"r2SCAN": 0.0, "HSE06": 0.0}, "electron_barrier_shift_eV": {"r2SCAN": -0.01, "HSE06": -0.03}}, {"relaxed_in": "r2SCAN", "place": "the third atomic layer of C49-TiSi₂", "sort": "in place of Ti", "height_over_the_boundary_A": 1.3, "neighbours": "10 Si at 2.70 to 3.03 Å and 4 Ti at 3.31 to 3.78 Å", "replaces_atom": 153, "counts_as_the_interface": true, "energy_eV": {"r2SCAN": 1.04}, "electron_barrier_shift_eV": {"r2SCAN": 0.06}}, {"relaxed_in": "r2SCAN", "place": "the third atomic layer of C49-TiSi₂", "sort": "in place of Ti", "height_over_the_boundary_A": 1.4, "neighbours": "10 Si at 2.77 to 3.66 Å and 5 Ti at 3.15 to 3.92 Å", "replaces_atom": 142, "moved_off_that_site_A": 0.5, "counts_as_the_interface": true, "energy_eV": {"r2SCAN": 0.86}, "electron_barrier_shift_eV": {"r2SCAN": -0.06}}, {"relaxed_in": "r2SCAN", "place": "the third atomic layer of C49-TiSi₂", "sort": "in place of Ti", "height_over_the_boundary_A": 1.6, "neighbours": "10 Si at 2.79 to 2.94 Å and 5 Ti at 3.30 to 3.72 Å", "replaces_atom": 154, "counts_as_the_interface": true, "energy_eV": {"r2SCAN": 0.97}, "electron_barrier_shift_eV": {"r2SCAN": -0.01}}, {"relaxed_in": "r2SCAN", "place": "the interior of C49-TiSi₂", "sort": "in place of Ti", "height_over_the_boundary_A": 8.0, "neighbours": "10 Si at 2.71 to 2.89 Å and 6 Ti at 3.30 to 3.63 Å", "replaces_atom": 214, "counts_as_the_interface": false, "energy_eV": {"r2SCAN": 1.8, "HSE06": 1.81}}], "change_in_an_electrons_potential_energy": {"about": "In r²SCAN, with the dopant on that lowest site: the median over the other atoms in slices of 4 Å, against the deep atoms of Si.", "height_over_the_boundary_A": [-30, -27, -22, -17, -13, -9, -6, -2, 2, 6, 10, 14, 16], "eV": [0.0, 0.0, 0.0, 0.0, 0.0, 0.0, 0.0, 0.02, 0.01, 0.01, 0.01, 0.01, 0.01]}, "structures": {"about": "Cartesian positions in Å, both relaxed in r²SCAN. The doped one has the lowest site at the interface, and began from PET-MAD's relaxed structure. Atoms count from 1.", "cell": [[7.6993, 5.4442, 0.0], [-7.6993, 5.4442, 0.0], [0.0, 0.0, 60.3723]], "boundary_z": 37.36, "held_atoms": [1, 2, 3, 4, 13, 14, 15, 16, 25, 26, 27, 28, 37, 38, 39, 40, 49, 50, 51, 52, 53, 54, 55, 56, 190, 191, 193, 194, 208, 209, 211, 212, 226, 227, 229, 230], "clean": ["Si -1.937 8.172 7.717", "Si -3.861 4.068 7.717", "Si 7.688 5.440 9.626", "Si -1.936 6.799 9.626", "Si 1.914 2.717 11.548", "Si -0.011 9.523 11.548", "Si 3.839 5.439 13.472", "Si 1.914 1.356 13.472", "Si -1.936 2.718 15.397", "Si 3.839 4.078 15.397", "Si -0.010 5.439 17.322", "Si 5.764 6.801 17.322", "Si 1.913 2.728 7.717", "Si -0.012 9.512 7.717", "Si 3.838 5.440 9.626", "Si 1.913 1.355 9.626", "Si -1.936 2.718 11.548", "Si 3.838 4.078 11.548", "Si -0.011 5.439 13.473", "Si 5.763 6.801 13.472", "Si 1.914 8.162 15.396", "Si -0.011 4.079 15.397", "Si -3.860 5.440 17.321", "Si 1.914 6.800 17.321", "Si 1.913 8.172 7.717", "Si -0.012 4.067 7.717", "Si -3.861 5.440 9.626", "Si 1.913 6.799 9.626", "Si -1.936 8.162 11.548", "Si -3.861 4.078 11.548", "Si 7.688 5.439 13.471", "Si -1.936 6.801 13.472", "Si 1.914 2.718 15.397", "Si -0.011 9.523 15.396", "Si 3.839 5.439 17.322", "Si 1.914 1.357 17.322", "Si -1.937 2.728 7.717", "Si 3.838 4.068 7.717", "Si -0.011 5.440 9.626", "Si 5.763 6.800 9.626", "Si 1.914 8.162 11.548", "Si -0.011 4.078 11.548", "Si -3.861 5.439 13.472", "Si 1.914 6.801 13.472", "Si -1.935 8.162 15.397", "Si -3.860 4.079 15.397", "Si 7.689 5.440 17.320", "Si -1.935 6.801 17.322", "H -1.936 7.305 6.500", "H -3.862 4.935 6.500", "H 1.913 1.861 6.501", "H -0.012 10.379 6.500", "H 1.913 7.305 6.500", "H -0.012 4.935 6.501", "H -1.936 1.861 6.501", "H 3.838 4.935 6.501", "Si 1.914 8.162 19.245", "Si -0.010 4.079 19.248", "Si -3.860 5.440 21.171", "Si 1.915 6.800 21.169", "Si -1.934 8.161 23.096", "Si -3.860 4.079 23.096", "Si 7.689 5.441 25.011", "Si -1.935 6.800 25.022", "Si 1.916 2.719 26.953", "Si -0.009 9.522 26.929", "Si 3.842 5.436 28.877", "Si 1.915 1.363 28.883", "Si -1.944 2.722 30.797", "Si 3.851 4.063 30.800", "Si -1.935 8.162 19.246", "Si -3.860 4.079 19.246", "Si 7.689 5.440 21.167", "Si -1.935 6.800 21.171", "Si 1.915 2.718 23.099", "Si -0.010 9.523 23.089", "Si 3.841 5.439 25.023", "Si 1.915 1.358 25.025", "Si -1.938 2.720 26.947", "Si 3.841 4.078 26.949", "Si -0.011 5.435 28.881", "Si 5.762 6.803 28.871", "Si 1.909 8.163 30.771", "Si -0.017 4.080 30.818", "Si -1.935 2.718 19.246", "Si 3.840 4.079 19.247", "Si -0.010 5.439 21.173", "Si 5.764 6.801 21.171", "Si 1.915 8.162 23.092", "Si -0.010 4.079 23.099", "Si -3.861 5.440 25.021", "Si 1.915 6.799 25.016", "Si -1.934 8.160 26.947", "Si -3.862 4.082 26.947", "Si 7.690 5.448 28.841", "Si -1.933 6.797 28.873", "Si 1.913 2.721 30.821", "Si -0.007 9.532 30.751", "Si 1.915 2.718 19.247", "Si -0.010 9.523 19.244", "Si 3.840 5.439 21.172", "Si 1.915 1.357 21.173", "Si -1.935 2.718 23.096", "Si 3.840 4.078 23.097", "Si -0.010 5.439 25.026", "Si 5.764 6.802 25.021", "Si 1.916 8.160 26.937", "Si -0.010 4.077 26.953", "Si -3.863 5.441 28.875", "Si 1.915 6.795 28.858", "Si -1.920 8.156 30.798", "Si -3.868 4.080 30.800", "Si -0.016 5.416 32.767", "Si -1.931 1.365 32.726", "Si 1.970 8.216 34.485", "Si 0.027 4.072 34.738", "Si -3.828 5.177 36.768", "Si 1.849 7.325 36.621", "Si -3.853 5.446 32.722", "Si 1.914 6.763 32.666", "Si -2.017 8.195 34.639", "Si -3.829 4.114 34.658", "Si 0.054 10.661 36.359", "Si -2.172 6.932 36.632", "Si -0.839 9.582 38.281", "Si 3.836 5.439 32.712", "Si 1.926 1.373 32.760", "Si -1.928 2.738 34.653", "Si 3.776 4.157 34.702", "Si 0.058 5.795 36.368", "Si -1.783 1.261 36.507", "Si -0.927 5.861 38.452", "Si -0.009 0.020 32.652", "Si -1.951 6.802 32.733", "Si 1.923 2.638 34.775", "Si -0.028 9.418 34.446", "Si 3.695 5.748 36.577", "Si -5.761 6.617 36.711", "Si -0.884 2.389 38.343", "Si 3.460 3.811 37.837", "Ti -5.907 4.203 38.712", "Ti -2.708 4.162 39.197", "Si 3.177 4.163 40.140", "Si -0.045 4.115 39.810", "Ti -4.298 4.145 41.910", "Ti -1.010 4.147 42.243", "Si 5.409 4.145 40.952", "Si 4.766 4.153 43.231", "Si 1.624 4.154 42.867", "Si 0.838 9.595 41.258", "Si -0.685 9.585 44.054", "Si -5.241 4.147 44.416", "Ti 1.734 5.842 38.792", "Ti 5.031 5.885 39.145", "Si -4.489 6.006 39.908", "Si -0.051 0.528 39.714", "Ti 3.397 5.990 41.942", "Ti 6.713 5.953 42.242", "Si -2.392 5.982 40.961", "Si -2.950 5.960 43.251", "Si -6.068 5.946 42.853", "Si 0.809 5.967 41.312", "Si -0.700 5.972 44.057", "Si 2.452 5.966 44.427", "Ti 1.697 2.385 38.980", "Ti -2.565 7.814 39.154", "Si 3.210 7.746 39.802", "Si 0.053 7.771 39.653", "Ti -4.312 7.763 41.951", "Ti -0.957 7.783 42.200", "Si -2.394 2.307 40.921", "Si -2.949 2.338 43.232", "Si 1.637 7.789 42.833", "Si 0.769 2.312 41.362", "Si -0.705 2.331 44.064", "Si 2.441 2.332 44.429", "Ti -2.641 4.148 45.071", "Ti 0.670 4.152 45.345", "Si -1.275 9.592 46.350", "Si 3.281 4.152 45.997", "Ti -0.986 4.150 48.174", "Ti 2.315 4.150 48.453", "Si 0.960 9.592 47.187", "Si 0.353 9.594 49.489", "Si 4.948 4.151 49.139", "Si -3.594 4.150 47.578", "Ti 0.708 4.150 51.285", "Ti 3.945 4.150 51.566", "Si -5.113 4.150 50.340", "Si -5.576 4.150 52.676", "Si -1.013 9.594 52.303", "Si -1.942 4.149 50.745", "Si -3.331 4.150 53.500", "Si -0.195 4.150 53.872", "Ti 5.056 5.967 45.069", "Ti 0.673 0.514 45.343", "Si -1.281 5.969 46.355", "Si -4.418 5.962 45.999", "Ti 6.713 5.965 48.174", "Ti -5.383 5.964 48.455", "Si 0.956 5.967 47.187", "Si 0.351 5.966 49.490", "Si -2.754 5.965 49.140", "Si 4.107 5.963 47.577", "Ti 0.708 0.521 51.285", "Ti -3.752 5.963 51.568", "Si 2.586 5.966 50.338", "Si 2.124 5.965 52.676", "Si -1.013 5.965 52.303", "Si 5.756 5.965 50.746", "Si 4.368 5.965 53.500", "Si -0.195 0.521 53.872", "Ti -2.647 7.779 45.061", "Ti 0.677 7.780 45.339", "Si -1.287 2.333 46.361", "Si 3.283 7.781 45.998", "Ti -0.986 7.781 48.173", "Ti 2.317 7.780 48.454", "Si 0.953 2.332 47.187", "Si 0.351 2.336 49.490", "Si -2.751 2.336 49.141", "Si -3.595 7.779 47.579", "Ti 0.707 7.780 51.285", "Ti 3.947 7.779 51.566", "Si 2.587 2.335 50.339", "Si 2.124 2.336 52.676", "Si -1.013 2.336 52.303", "Si -1.943 7.779 50.749", "Si -3.331 7.780 53.500", "Si -0.195 7.780 53.872"], "doped": ["Si -1.937 8.172 7.618", "Si -3.861 4.068 7.618", "Si 7.688 5.440 9.526", "Si -1.936 6.799 9.526", "Si 1.913 2.717 11.450", "Si -0.011 9.522 11.449", "Si 3.838 5.438 13.375", "Si 1.913 1.356 13.375", "Si -1.936 2.717 15.301", "Si 3.838 4.078 15.301", "Si -0.011 5.438 17.227", "Si 5.763 6.800 17.226", "Si 1.913 2.728 7.618", "Si -0.012 9.512 7.617", "Si 3.838 5.440 9.527", "Si 1.913 1.355 9.527", "Si -1.936 2.717 11.450", "Si 3.838 4.078 11.450", "Si -0.011 5.439 13.375", "Si 5.763 6.800 13.375", "Si 1.914 8.161 15.300", "Si -0.011 4.078 15.301", "Si -3.861 5.439 17.225", "Si 1.914 6.800 17.225", "Si 1.913 8.172 7.618", "Si -0.012 4.067 7.618", "Si -3.861 5.440 9.526", "Si 1.913 6.799 9.526", "Si -1.936 8.161 11.449", "Si -3.861 4.078 11.449", "Si 7.688 5.439 13.374", "Si -1.936 6.800 13.375", "Si 1.914 2.717 15.301", "Si -0.011 9.522 15.299", "Si 3.839 5.438 17.226", "Si 1.914 1.356 17.227", "Si -1.937 2.728 7.618", "Si 3.838 4.068 7.618", "Si -0.011 5.440 9.527", "Si 5.763 6.800 9.527", "Si 1.913 8.161 11.449", "Si -0.011 4.078 11.450", "Si -3.861 5.439 13.375", "Si 1.914 6.800 13.375", "Si -1.936 8.161 15.300", "Si -3.861 4.078 15.300", "Si 7.688 5.439 17.224", "Si -1.936 6.800 17.226", "H -1.936 7.305 6.401", "H -3.862 4.935 6.401", "H 1.913 1.861 6.401", "H -0.012 10.379 6.401", "H 1.913 7.305 6.401", "H -0.012 4.935 6.401", "H -1.936 1.861 6.401", "H 3.838 4.935 6.401", "Si 1.914 8.160 19.150", "Si -0.011 4.078 19.153", "Si -3.861 5.439 21.076", "Si 1.914 6.799 21.074", "Si -1.935 8.160 23.003", "Si -3.861 4.078 23.000", "Si 7.689 5.439 24.916", "Si -1.935 6.798 24.928", "Si 1.916 2.718 26.861", "Si -0.009 9.520 26.834", "Si 3.844 5.435 28.783", "Si 1.915 1.360 28.790", "Si -1.941 2.719 30.710", "Si 3.850 4.062 30.706", "Si -1.936 8.160 19.151", "Si -3.861 4.078 19.151", "Si 7.688 5.439 21.072", "Si -1.936 6.799 21.077", "Si 1.914 2.717 23.006", "Si -0.010 9.522 22.994", "Si 3.840 5.438 24.929", "Si 1.915 1.357 24.932", "Si -1.938 2.718 26.854", "Si 3.842 4.076 26.855", "Si -0.011 5.433 28.791", "Si 5.764 6.802 28.780", "Si 1.910 8.160 30.673", "Si -0.014 4.080 30.731", "Si -1.936 2.717 19.152", "Si 3.839 4.078 19.152", "Si -0.011 5.438 21.079", "Si 5.763 6.800 21.077", "Si 1.914 8.160 22.998", "Si -0.011 4.078 23.006", "Si -3.861 5.439 24.925", "Si 1.915 6.798 24.921", "Si -1.933 8.158 26.854", "Si -3.862 4.080 26.850", "Si 7.690 5.445 28.745", "Si -1.932 6.797 28.781", "Si 1.914 2.720 30.726", "Si -0.005 9.529 30.654", "Si 1.914 2.717 19.153", "Si -0.011 9.522 19.148", "Si 3.839 5.438 21.077", "Si 1.914 1.356 21.079", "Si -1.936 2.717 23.003", "Si 3.840 4.077 23.003", "Si -0.010 5.437 24.933", "Si 5.764 6.800 24.929", "Si 1.916 8.158 26.843", "Si -0.011 4.075 26.862", "Si -3.862 5.440 28.776", "Si 1.915 6.791 28.763", "Si -1.918 8.154 30.708", "Si -3.866 4.076 30.696", "Si -0.006 5.414 32.685", "Si -1.934 1.351 32.634", "Si 1.972 8.231 34.411", "Si 0.012 4.045 34.646", "Si -3.698 5.249 36.629", "Si 1.864 7.144 36.454", "Si -3.850 5.444 32.612", "Si 1.916 6.780 32.581", "Si -1.996 8.206 34.529", "Si -3.816 4.132 34.555", "Si -0.002 10.704 36.267", "Si -2.105 6.997 36.540", "Si -0.922 9.619 38.227", "Si 3.828 5.437 32.619", "Si 1.929 1.371 32.663", "Si -1.942 2.725 34.557", "Si 3.785 4.128 34.591", "Si 0.023 5.725 36.308", "Si -1.805 1.293 36.448", "Si -0.939 5.853 38.404", "Si -0.002 0.019 32.552", "Si -1.942 6.793 32.640", "Si 1.921 2.625 34.684", "Si -0.023 9.442 34.361", "Si 3.725 5.676 36.470", "Si -5.745 6.642 36.634", "Si -0.907 2.412 38.304", "Si 3.450 3.798 37.802", "Y -5.796 4.182 38.387", "Ti -2.675 4.179 39.217", "Si 3.157 4.171 40.109", "Si -0.051 4.131 39.792", "Ti -4.309 4.145 41.894", "Ti -1.011 4.149 42.237", "Si 5.375 4.148 40.949", "Si 4.770 4.156 43.237", "Si 1.614 4.158 42.863", "Si 0.817 9.595 41.256", "Si -0.680 9.586 44.049", "Si -5.247 4.149 44.409", "Ti 1.723 5.877 38.775", "Ti 5.013 5.878 39.116", "Si -4.480 6.056 39.980", "Si -0.084 0.557 39.698", "Ti 3.400 5.973 41.950", "Ti 6.716 5.950 42.236", "Si -2.366 5.998 40.962", "Si -2.954 5.967 43.248", "Si -6.073 5.950 42.849", "Si 0.803 5.967 41.302", "Si -0.703 5.978 44.054", "Si 2.446 5.967 44.426", "Ti 1.682 2.398 38.948", "Ti -2.582 7.818 39.122", "Si 3.242 7.697 39.918", "Si 0.004 7.756 39.636", "Ti -4.312 7.784 41.949", "Ti -0.959 7.795 42.193", "Si -2.336 2.298 40.914", "Si -2.944 2.335 43.223", "Si 1.631 7.788 42.831", "Si 0.766 2.321 41.345", "Si -0.705 2.330 44.062", "Si 2.435 2.335 44.428", "Ti -2.644 4.149 45.062", "Ti 0.663 4.154 45.343", "Si -1.280 9.594 46.348", "Si 3.277 4.155 45.997", "Ti -0.988 4.150 48.174", "Ti 2.312 4.151 48.451", "Si 0.954 9.593 47.186", "Si 0.348 9.595 49.488", "Si 4.945 4.151 49.137", "Si -3.596 4.151 47.573", "Ti 0.707 4.150 51.284", "Ti 3.942 4.151 51.566", "Si -5.116 4.150 50.338", "Si -5.576 4.150 52.676", "Si -1.013 9.594 52.304", "Si -1.944 4.150 50.744", "Si -3.331 4.150 53.500", "Si -0.195 4.150 53.872", "Ti 5.055 5.970 45.069", "Ti 0.672 0.518 45.344", "Si -1.287 5.968 46.353", "Si -4.421 5.963 45.997", "Ti 6.709 5.966 48.174", "Ti -5.386 5.964 48.453", "Si 0.950 5.969 47.187", "Si 0.347 5.966 49.489", "Si -2.757 5.966 49.139", "Si 4.102 5.966 47.576", "Ti 0.706 0.522 51.284", "Ti -3.756 5.963 51.567", "Si 2.582 5.966 50.337", "Si 2.124 5.965 52.676", "Si -1.013 5.965 52.304", "Si 5.754 5.966 50.747", "Si 4.368 5.965 53.500", "Si -0.195 0.521 53.872", "Ti -2.650 7.780 45.059", "Ti 0.674 7.782 45.341", "Si -1.291 2.337 46.358", "Si 3.281 7.783 45.995", "Ti -0.991 7.780 48.172", "Ti 2.315 7.782 48.452", "Si 0.949 2.334 47.186", "Si 0.348 2.336 49.489", "Si -2.754 2.337 49.140", "Si -3.599 7.779 47.578", "Ti 0.704 7.779 51.283", "Ti 3.943 7.780 51.565", "Si 2.584 2.335 50.338", "Si 2.124 2.336 52.676", "Si -1.013 2.336 52.304", "Si -1.946 7.779 50.749", "Si -3.331 7.780 53.500", "Si -0.195 7.780 53.872"]}, "run_times": ["r²SCAN relaxation in our DFT code, 14 runs (230 to 231 atoms): 333 to 858 s each on 16 vCPUs (AMD EPYC).", "search of the dopant's sites with the learned potential PET-MAD (230 atoms): 970 s on 16 vCPUs (Intel Xeon).", "r²SCAN single point in our DFT code, 14 runs (2 to 230 atoms): 3 to 922 s each on 16 vCPUs (AMD EPYC).", "r²SCAN single point in our DFT code, 4 runs (230 to 460 atoms): 343 to 506 s each on 32 vCPUs (AMD EPYC).", "r²SCAN relaxation in our DFT code, 4 runs (230 to 460 atoms): 518 to 726 s each on 32 vCPUs (AMD EPYC).", "run in our DFT code that needed a larger machine (230 atoms): 880 s on 60 vCPUs (Intel Xeon).", "r²SCAN single point in our DFT code (230 atoms): 836 s on 60 vCPUs (Intel Xeon).", "HSE06 single point in our DFT code, 3 runs (230 atoms): 363 to 522 s each on 60 vCPUs (AMD EPYC, Intel Xeon).", "HSE06 single point in our DFT code, 3 runs (230 atoms): 216 to 268 s each on 32 vCPUs (AMD EPYC).", "r²SCAN band edges of a bulk crystal in our DFT code, 2 runs (2 atoms): 5 s each on 16 vCPUs (AMD EPYC).", "HSE06 band edges of a bulk crystal in our DFT code (2 atoms): 7 s on 16 vCPUs (AMD EPYC)."]}